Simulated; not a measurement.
{"formula": "C4H6N6O5", "space_group": "P2_1", "property": "effective masses", "method": {"name": "r²SCAN+rVV10 without spin–orbit coupling or phonons, as the bare bands' conductivity masses, averaged over each edge's carriers at 300 K", "program": "The DFT code and BoltzTraP2 26.3.1"}, "notes": ["A carrier's mass is the harmonic mean over directions.", "The distance to the next band is the least at one k-point, among the states within 0.1 eV of the edge.", "A density-of-states mass gives the effective density of states at 300 K, and can lie under the conductivity mass where a band isn't parabolic.", "Values are capped at 50 mₑ. A heavier mass is only rough, and the interpolation's noise can make it far too light.", "Coordinates of k are in the reciprocal axes of the conventional cell.", "The remaining notes are on the crystal's structure and ground state.", "In a crystal of molecules, the gap in r²SCAN+rVV10 was typically 35 to 45% narrower than by G₀W₀ in our tests."], "values": {"electron_mass_mₑ": 42, "electron_masses_by_direction_mₑ": {"along b": 21, "at 3° from a": "over 50", "at 3° from the normal to the ab plane": "over 50"}, "electron_density_of_states_mass_mₑ": 22, "effective_density_of_conduction_states_at_300_K_per_cm3": 2.7e+21, "conduction_bottom_at": "Γ", "distance_to_the_next_conduction_band_eV": 0.0, "hole_mass_mₑ": 6.2, "hole_masses_by_direction_mₑ": {"along b": 4.0, "at 3° from the normal to the bc plane": 7.1, "at 3° from c": 11}, "hole_density_of_states_mass_mₑ": 4.6, "effective_density_of_valence_states_at_300_K_per_cm3": 2.5e+20, "valence_top_at": "zone-boundary point k = (0.5, 0, 0)", "distance_to_the_next_valence_band_eV": 0.05}, "structure": {"cell": {"a": 6.523, "b": 5.379, "c": 11.363, "beta": 96.71}, "sites": [["C", "2a", 0.029, 0, 0.1525], ["C", "2a", 0.0387, 0.8809, 0.7229], ["C", "2a", 0.2543, 0.7143, 0.8992], ["C", "2a", 0.3465, 0.994, 0.6125], ["H", "2a", 0.1191, 0.3637, 0.3184], ["H", "2a", 0.0695, 0.07, 0.753], ["H", "2a", 0.3055, 0.0797, 0.526], ["H", "2a", 0.3695, 0.4223, 0.0158], ["H", "2a", 0.3658, 0.1339, 0.6818], ["H", "2a", 0.4897, 0.8916, 0.6123], ["O", "2a", 0.0193, 0.4708, 0.6038], ["O", "2a", 0.2659, 0.577, 0.4991], ["O", "2a", 0.2866, 0.7163, 0.1905], ["O", "2a", 0.3455, 0.0999, 0.2461], ["O", "2a", 0.3862, 0.8768, 0.9063], ["N", "2a", 0.0765, 0.3614, 0.9264], ["N", "2a", 0.0673, 0.7176, 0.8259], ["N", "2a", 0.1554, 0.615, 0.5773], ["N", "2a", 0.185, 0.8257, 0.6407], ["N", "2a", 0.2349, 0.9332, 0.2003], ["N", "2a", 0.2515, 0.4905, 0.9564]], "relaxed_in": "r²SCAN+rVV10", "starting_structure": "a measured one from the Crystallography Open Database"}, "ground_state": {"method": "r²SCAN+rVV10", "program": "dft", "energy_above_hull_meV_per_atom": 520, "magnetic_order": "none"}, "notes_on_the_results": {"notes": ["The conduction band comes within 0.02 eV of its bottom at the zone-boundary point k = (0.5, 0, 0) too.", "Electrons, whose edge lies at Γ: 20.8 mₑ along b, 70 at 3° from a and 100 at 3° from the normal to the ab plane, with a harmonic mean of 41.8. Their band comes within 0.02 eV of that edge at the zone-boundary point k = (0.5, 0, 0), where the gap counts as direct. Their density-of-states mass, with all bands and valleys, is 22.4 mₑ. At the edge's own wavevector, the next band lies 0.17 eV higher. Among the states within 0.1 eV of the edge, that vertical distance falls to zero.", "The remaining notes are on the crystal's structure and ground state.", "Its volume ends 6% smaller than in the measured structure from which it began. The calculation leaves out thermal and zero-point expansion."], "on_the_method": {"known_error": "We have no test on crystals of molecules or on bands as narrow as its electrons' and holes', whose masses depend strongly on the functional, and whose real carriers often hop as small polarons."}}, "run_times": {"this_property": ["r²SCAN+rVV10 single point with band energies, 6 runs (42 atoms, 24 k-points): from 7 s (bands at 1 k-point) to 65 s (bands at 320 k-points) on 16 vCPUs, summing to 3.6 min.", "BoltzTraP2, band interpolation and Boltzmann transport (42 atoms, 4 bands, 268 irreducible k-points): 4 s on 4 vCPUs (AMD EPYC).", "Together these used 58 vCPU-minutes."]}}